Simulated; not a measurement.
{"series": "recombinative desorption, as the site changes (reaction: H* + H* → H₂(g); crystal: Si; face: (001)-2×1; cover of the other sites: none; strain: strained by −1.5% in its plane)", "what_changes": "the site", "about": "These values are gathered from the members' own records, and the series may have further members that aren't given here. A pair of members is compared in the methods that have both. The methods disagree on it if two put it in opposite orders, each by more than any stated margin, and it's otherwise too close to tell if one is within that margin. Signs are counted likewise. A percentage is null where the mean size is within the margin. Agreement between methods doesn't show that they're right.", "quantities": [{"quantity": "the barrier from the lowest earlier minimum on the surface to the saddle, in eV", "methods_and_checks": ["Plane-wave PAW DFT on slabs in the DFT code, with no zero-point terms. A learned potential proposed the structures, r²SCAN+rVV10 converged them, and any other method is a single point on those. This sort of step missed our check against measurements. Against 6 measured barriers to the desorption of H₂ from Si, Ge and diamond, and of HCl and HBr from Ge, with zero-point terms added and the lowest of our mechanisms for each, r²SCAN+rVV10 was off by 0.33 eV on average (15% of their mean size), and too high in 4. On the same structures the error was 0.34 eV (15%) in HSE06-D3(BJ), 0.43 eV (19%) in rev-vdW-DF2, 0.49 eV (21%) in RPBE. Of 8 differences over 0.3 eV between those cases, r²SCAN+rVV10 had the right sign in 8, and was off by 0.63 eV (39%) on average. Most of the references rest on desorption peaks with an assumed prefactor, and are uncertain by about 15%. The largest misses, on diamond, are each for one mechanism. RPBE has no dispersion term, so can put a state that dispersion binds, as it does a large adsorbed molecule, far too high. The methods' agreement is therefore also counted without it."], "members": [{"member": "at neighbouring atoms of two dimers in one row (Si–H and Si–H)", "note": "Its own record lists a doubt.", "r²SCAN+rVV10": 2.13, "HSE06-D3(BJ)": 2.05, "rev-vdW-DF2": 1.72, "RPBE": 1.76}, {"member": "at the two atoms of one dimer (Si–H and Si–H)", "r²SCAN+rVV10": 2.46, "HSE06-D3(BJ)": 2.43, "rev-vdW-DF2": 2.31, "RPBE": 2.31}], "agreement": {"margin": 0.03, "all methods but RPBE": {"on_each_member's_sign": {"agree": 2, "disagree": 0}, "on_each_pair's_order": {"agree": 1, "disagree": 0}}, "all methods": {"on_each_member's_sign": {"agree": 2, "disagree": 0}, "on_each_pair's_order": {"agree": 1, "disagree": 0}}, "HSE06-D3(BJ) against r²SCAN+rVV10": {"on_each_member's_sign": {"agree": 2, "disagree": 0}, "on_each_pair's_order": {"agree": 1, "disagree": 0}, "mean_difference": -0.055, "mean_absolute_difference_as_percent_of_the_mean_size": 2.4, "mean_absolute_difference_in_changes_between_members_as_percent_of_their_mean_size": 15.2}, "rev-vdW-DF2 against r²SCAN+rVV10": {"on_each_member's_sign": {"agree": 2, "disagree": 0}, "on_each_pair's_order": {"agree": 1, "disagree": 0}, "mean_difference": -0.28, "mean_absolute_difference_as_percent_of_the_mean_size": 12.2, "mean_absolute_difference_in_changes_between_members_as_percent_of_their_mean_size": 78.8}, "RPBE against r²SCAN+rVV10": {"on_each_member's_sign": {"agree": 2, "disagree": 0}, "on_each_pair's_order": {"agree": 1, "disagree": 0}, "mean_difference": -0.26, "mean_absolute_difference_as_percent_of_the_mean_size": 11.3, "mean_absolute_difference_in_changes_between_members_as_percent_of_their_mean_size": 66.7}}}, {"quantity": "the largest rise on the whole way from the reactants to the products, any desorption included, in eV", "methods_and_checks": ["Plane-wave PAW DFT on slabs in the DFT code, with no zero-point terms. A learned potential proposed the structures, r²SCAN+rVV10 converged them, and any other method is a single point on those. This sort of step missed our check against measurements. Against 6 measured barriers to the desorption of H₂ from Si, Ge and diamond, and of HCl and HBr from Ge, with zero-point terms added and the lowest of our mechanisms for each, r²SCAN+rVV10 was off by 0.33 eV on average (15% of their mean size), and too high in 4. On the same structures the error was 0.34 eV (15%) in HSE06-D3(BJ), 0.43 eV (19%) in rev-vdW-DF2, 0.49 eV (21%) in RPBE. Of 8 differences over 0.3 eV between those cases, r²SCAN+rVV10 had the right sign in 8, and was off by 0.63 eV (39%) on average. Most of the references rest on desorption peaks with an assumed prefactor, and are uncertain by about 15%. The largest misses, on diamond, are each for one mechanism. RPBE has no dispersion term, so can put a state that dispersion binds, as it does a large adsorbed molecule, far too high. The methods' agreement is therefore also counted without it."], "members": [{"member": "at neighbouring atoms of two dimers in one row (Si–H and Si–H)", "note": "Its own record lists a doubt.", "r²SCAN+rVV10": 2.13, "HSE06-D3(BJ)": 2.05, "rev-vdW-DF2": 1.72, "RPBE": 1.76}, {"member": "at the two atoms of one dimer (Si–H and Si–H)", "r²SCAN+rVV10": 2.46, "HSE06-D3(BJ)": 2.43, "rev-vdW-DF2": 2.31, "RPBE": 2.31}], "agreement": {"margin": 0.03, "all methods but RPBE": {"on_each_member's_sign": {"agree": 2, "disagree": 0}, "on_each_pair's_order": {"agree": 1, "disagree": 0}}, "all methods": {"on_each_member's_sign": {"agree": 2, "disagree": 0}, "on_each_pair's_order": {"agree": 1, "disagree": 0}}, "HSE06-D3(BJ) against r²SCAN+rVV10": {"on_each_member's_sign": {"agree": 2, "disagree": 0}, "on_each_pair's_order": {"agree": 1, "disagree": 0}, "mean_difference": -0.055, "mean_absolute_difference_as_percent_of_the_mean_size": 2.4, "mean_absolute_difference_in_changes_between_members_as_percent_of_their_mean_size": 15.2}, "rev-vdW-DF2 against r²SCAN+rVV10": {"on_each_member's_sign": {"agree": 2, "disagree": 0}, "on_each_pair's_order": {"agree": 1, "disagree": 0}, "mean_difference": -0.28, "mean_absolute_difference_as_percent_of_the_mean_size": 12.2, "mean_absolute_difference_in_changes_between_members_as_percent_of_their_mean_size": 78.8}, "RPBE against r²SCAN+rVV10": {"on_each_member's_sign": {"agree": 2, "disagree": 0}, "on_each_pair's_order": {"agree": 1, "disagree": 0}, "mean_difference": -0.26, "mean_absolute_difference_as_percent_of_the_mean_size": 11.3, "mean_absolute_difference_in_changes_between_members_as_percent_of_their_mean_size": 66.7}}}, {"quantity": "the reaction energy, in eV", "methods_and_checks": ["Plane-wave PAW DFT on slabs in the DFT code, with no zero-point terms. A learned potential proposed the structures, r²SCAN+rVV10 converged them, and any other method is a single point on those. This sort of step missed our check against measurements. Against 6 measured barriers to the desorption of H₂ from Si, Ge and diamond, and of HCl and HBr from Ge, with zero-point terms added and the lowest of our mechanisms for each, r²SCAN+rVV10 was off by 0.33 eV on average (15% of their mean size), and too high in 4. On the same structures the error was 0.34 eV (15%) in HSE06-D3(BJ), 0.43 eV (19%) in rev-vdW-DF2, 0.49 eV (21%) in RPBE. Of 8 differences over 0.3 eV between those cases, r²SCAN+rVV10 had the right sign in 8, and was off by 0.63 eV (39%) on average. Most of the references rest on desorption peaks with an assumed prefactor, and are uncertain by about 15%. The largest misses, on diamond, are each for one mechanism. RPBE has no dispersion term, so can put a state that dispersion binds, as it does a large adsorbed molecule, far too high. The methods' agreement is therefore also counted without it."], "members": [{"member": "at neighbouring atoms of two dimers in one row (Si–H and Si–H)", "note": "Its own record lists a doubt.", "r²SCAN+rVV10": 1.89, "HSE06-D3(BJ)": 1.79, "rev-vdW-DF2": 1.43, "RPBE": 1.29}, {"member": "at the two atoms of one dimer (Si–H and Si–H)", "r²SCAN+rVV10": 2.06, "HSE06-D3(BJ)": 2.01, "rev-vdW-DF2": 1.79, "RPBE": 1.63}], "agreement": {"margin": 0.03, "all methods but RPBE": {"on_each_member's_sign": {"agree": 2, "disagree": 0}, "on_each_pair's_order": {"agree": 1, "disagree": 0}}, "all methods": {"on_each_member's_sign": {"agree": 2, "disagree": 0}, "on_each_pair's_order": {"agree": 1, "disagree": 0}}, "HSE06-D3(BJ) against r²SCAN+rVV10": {"on_each_member's_sign": {"agree": 2, "disagree": 0}, "on_each_pair's_order": {"agree": 1, "disagree": 0}, "mean_difference": -0.075, "mean_absolute_difference_as_percent_of_the_mean_size": 3.8, "mean_absolute_difference_in_changes_between_members_as_percent_of_their_mean_size": 29.4}, "rev-vdW-DF2 against r²SCAN+rVV10": {"on_each_member's_sign": {"agree": 2, "disagree": 0}, "on_each_pair's_order": {"agree": 1, "disagree": 0}, "mean_difference": -0.365, "mean_absolute_difference_as_percent_of_the_mean_size": 18.5, "mean_absolute_difference_in_changes_between_members_as_percent_of_their_mean_size": 111.8}, "RPBE against r²SCAN+rVV10": {"on_each_member's_sign": {"agree": 2, "disagree": 0}, "on_each_pair's_order": {"agree": 1, "disagree": 0}, "mean_difference": -0.515, "mean_absolute_difference_as_percent_of_the_mean_size": 26.1, "mean_absolute_difference_in_changes_between_members_as_percent_of_their_mean_size": 100.0}}}]}